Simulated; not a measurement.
{"formula": "Lu4Hf3O12", "space_group": "P-1", "property": "Seebeck coefficient against doping and temperature", "of": {"carriers": "electrons"}, "method": {"name": "Boltzmann equation at a constant relaxation time, on r²SCAN's bands with spin–orbit coupling", "program": "The DFT code and BoltzTraP2 26.3.1", "known_error": "In our only tests with gaps over 1 eV in r²SCAN, on three oxides and TiCoSb, whose gaps reach 2.2 eV, it fell short of all 14 measured coefficients, typically by a third."}, "notes": ["BoltzTraP2 interpolated the bands from 196 k-points that symmetry leaves distinct, and misses further points near the edges by about 1 meV.", "Each mass is that of one parabolic band with as many electrons and the same conductivity or Seebeck coefficient.", "The values without an axis are for grains of all orientations side by side. In so low a symmetry the axes are the conductivity's principal ones, which are found anew at each doping and temperature.", "While one sign of carrier conducts, the coefficient depends on how the relaxation time changes with energy, and not on its length. The second set of values has scattering in proportion to the density of states, which in doped crystals missed measurements by more, nearly always falling short, and sometimes had the wrong sign.", "The highest power factor is sought among the dopings of 10¹⁷ to 10²¹ per cm³ that give the coefficient the carriers' own sign, and leave the Fermi level within 0.5 eV of the gap.", "Doping only moves the Fermi level in the static crystal's bands, which is crude at 10²¹ per cm³. Phonon drag and polarons are left out, and whether the crystal can be so doped or so heated isn't calculated.", "The remaining notes are on the crystal's structure and ground state.", "The gap in r²SCAN is typically 20 to 30% too narrow, by our tests.", "With spin–orbit coupling a gap in r²SCAN is usually too narrow, so it needn't be nearer the real one than the gap without."], "structure": {"cell": {"a": 6.237, "b": 6.259, "c": 6.438, "alpha": 99.86, "beta": 98.75, "gamma": 99.48}, "sites": [["Lu", "2i", 0.3063, 0.1349, 0.6112], ["Lu", "2i", 0.3882, 0.6986, 0.8662], ["Hf", "1a", 0, 0, 0], ["Hf", "2i", 0.1509, 0.6039, 0.3291], ["O", "2i", 0.0284, 0.6771, 0.8864], ["O", "2i", 0.0822, 0.9185, 0.3075], ["O", "2i", 0.1721, 0.4267, 0.5736], ["O", "2i", 0.3157, 0.0699, 0.941], ["O", "2i", 0.4142, 0.5812, 0.1787], ["O", "2i", 0.4149, 0.8116, 0.5681]], "relaxed_in": "r²SCAN", "starting_structure": "a guess, made by putting other elements into another crystal's structure, and relaxing or resizing it with learned potentials"}, "values": {"net_doping_per_cm3": [1e+18, 1e+19, 1e+20, 1e+21], "seebeck_coefficient_microvolt_per_K": {"300 K": [-610, -412, -221, -70], "600 K": [-693, -495, -298, -114], "900 K": [-732, -534, -336, -142]}, "seebeck_coefficient_with_scattering_by_density_of_states_microvolt_per_K": {"300 K": [-532, -337, -163, -28], "600 K": [-635, -437, -243, -69], "900 K": [-684, -486, -289, -100]}, "seebeck_coefficient_by_axis_microvolt_per_K": {"best conducting": {"300 K": [-615, -417, -225, -73], "600 K": [-697, -499, -302, -118], "900 K": [-735, -537, -339, -143]}, "second": {"300 K": [-608, -410, -217, -52], "600 K": [-678, -479, -282, -91], "900 K": [-714, -515, -317, -121]}, "third": {"300 K": [-592, -396, -219, -124], "600 K": [-736, -538, -345, -165], "900 K": [-778, -580, -382, -185]}}, "conductivity_over_relaxation_time_1e18_per_ohm_m_s": {"300 K": [0.019, 0.19, 1.8, 14], "600 K": [0.015, 0.15, 1.4, 12], "900 K": [0.011, 0.11, 1.1, 9.3]}, "conductivity_over_relaxation_time_by_axis_1e18_per_ohm_m_s": {"best conducting": {"300 K": [0.027, 0.27, 2.6, 21], "600 K": [0.022, 0.22, 2.2, 18], "900 K": [0.017, 0.17, 1.7, 14]}, "second": {"300 K": [0.024, 0.24, 2.3, 16], "600 K": [0.018, 0.18, 1.7, 12], "900 K": [0.013, 0.12, 1.2, 9.4]}, "third": {"300 K": [0.0049, 0.048, 0.43, 4.4], "600 K": [0.0044, 0.044, 0.43, 4.6], "900 K": [0.0042, 0.042, 0.42, 4.1]}}, "fermi_level_above_the_conduction_band_bottom_eV": {"300 K": [-0.11, -0.05, 0.01, 0.13], "600 K": [-0.29, -0.18, -0.05, 0.1], "900 K": [-0.5, -0.32, -0.14, 0.07]}, "conductivity_mass_in_electron_masses": {"300 K": [1.5, 1.5, 1.6, 2.0], "600 K": [1.9, 1.9, 2.0, 2.4], "900 K": [2.5, 2.5, 2.5, 3.0]}, "seebeck_mass_in_electron_masses": {"300 K": [2.5, 2.5, 2.5, 2.4], "600 K": [2.4, 2.3, 2.3, 2.1], "900 K": [2.1, 2.1, 2.1, 1.9]}, "highest_power_factor_over_relaxation_time_1e10_W_per_m_K2_s": {"300 K": 9.9, "600 K": 18, "900 K": 21}, "doping_at_that_power_factor_per_cm3": {"300 K": 2e+20, "600 K": 4e+20, "900 K": 6e+20}, "seebeck_coefficient_at_that_power_factor_microvolt_per_K": {"300 K": -154, "600 K": -176, "900 K": -190}, "gap_of_these_bands_eV": 4.89}, "ground_state": {"method": "r²SCAN", "program": "dft", "energy_above_hull_meV_per_atom": 0, "magnetic_order": "none"}, "notes_on_the_results": {"notes": ["The bands have a gap of 4.89 eV, against a gap of 5.04 eV without spin–orbit coupling.", "Within 0.3 eV of their bottom, the conduction bands have minima at Γ (one valley), at the zone-boundary point k = (0.5, 0, 0) (one valley, 0.01 eV higher) and at the zone-boundary point k = (0.5, −0.5, 0.5) (one valley, 0.09 eV higher). Here k is in the reciprocal axes of the conventional cell. Valleys with a barrier of under 15 meV between them count as one."]}, "run_times": {"this_property": ["r²SCAN+SOC single point with band energies, 2 runs (19 atoms, 48 k-points): 51 s (bands at 91 k-points) and 80 s (bands at 137 k-points) on 16 vCPUs (AMD EPYC).", "BoltzTraP2, band interpolation and Boltzmann transport (19 atoms, 29 bands, 196 irreducible k-points): 9 s on 4 vCPUs (AMD EPYC).", "BoltzTraP2, band interpolation and search for valleys (19 atoms, 29 bands, 196 irreducible k-points): 3 s on 4 vCPUs (AMD EPYC).", "Together these used 36 vCPU-minutes."]}}